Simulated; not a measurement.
{"formula": "Ba2GaNbO6", "space_group": "Fm-3m", "property": "spin–orbit splittings at the band edges", "method": {"name": "r²SCAN with spin–orbit coupling", "program": "dft", "known_error": "In our tests on 11 semiconductors with no atom heavier than tellurium, r²SCAN's split-off energies were typically 5% under the measured ones (in Carrier and Wei, arXiv:cond-mat/0403409), while its gaps are usually too narrow, and its spin splittings have had only one test against measurement (Sakano et al., arXiv:1205.3005)."}, "notes": ["The bands, and so the gap, were made self-consistent with spin–orbit coupling, with no atom moved.", "The crystal has an inversion, which with time reversal keeps every level twofold, so no band's spins are split.", "The remaining notes are on the crystal's structure and ground state.", "In a wide-gap oxide of Ti, V, Nb, Ta, Mo or W, the gap in r²SCAN is typically 0 to 15% below the measured edge of absorption, by our tests."], "structure": {"cell": {"a": 8.064}, "sites": [["Ba", "8c", 0.25, 0.25, 0.25], ["Ga", "4a", 0, 0, 0], ["Nb", "4b", 0.5, 0.5, 0.5], ["O", "24e", 0.2516, 0, 0]], "relaxed_in": "r²SCAN", "starting_structure": "a calculated one from the Alexandria database"}, "values": {"r²SCAN_gap_without_the_coupling_eV": 3.75, "r²SCAN_gap_with_the_coupling_eV": 3.74, "valence_top_at": "Γ", "conduction_bottom_at": "X", "valence_split_off_energy_eV": 0.018, "valence_spin_splitting_meV": 0, "valence_spin_splitting_coefficient_α_eV_Å": 0, "conduction_spin_splitting_meV": 0, "conduction_spin_splitting_coefficient_α_eV_Å": 0}, "ground_state": {"method": "r²SCAN", "program": "dft", "energy_above_hull_meV_per_atom": 0, "magnetic_order": "none"}, "notes_on_the_results": {"notes": ["Without the coupling, the valence edge at Γ is a threefold level. With it, the edge there is fourfold, counting spins, and a twofold level lies 18 meV lower, which is the split-off energy.", "Without the coupling, the conduction edge isn't a threefold level that lies clear of the other bands, so it gets no split-off energy."]}, "run_times": {"this_property": ["r²SCAN+SOC single point with band energies (10 atoms, 4×4×4 k-mesh, with a search for the band edges over many further k-points): 4 s on 16 vCPUs (AMD EPYC)."]}}